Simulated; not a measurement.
{"formula": "AgVP2O7", "space_group": "P2_1/c", "property": "orbital make-up of the electronic states", "method": {"name": "r²SCAN+U (U = 1 eV on V), with Löwdin's projections of the states", "program": "our DFT code", "known_error": "In our tests on eleven compounds of Cr to Ni, VASP's U, which acts on other orbitals than our DFT code's, gave the d states 1 to 9 points more of the valence edge, in one made the lowest empty state another band's, and moved the d states' centre up by up to 0.4 eV and the anion's p down by up to 0.6 in the five where those were compared, while another choice of orbitals often changes a share by 10 to 60% of itself."}, "notes": ["Our DFT code projects the states on free atoms' orbitals, made orthogonal by Löwdin's method, and our own script averages over energy, so counts and shares are approximate.", "A shell's centre is the mean energy of the middle 80% of its filled states, over all its element's atoms, and its marks are the means around their 10% and 90% points. Its count includes its share of the bonds, so a formally empty shell has one too.", "Energies are from the valence-band top, and states are counted down to −12 eV. A shell may have gaps between its marks, so its centre is a mean and needn't be a level. Weight in a distant band can pull a mark far out, and the centre too.", "The U lowers the filled states of the shell that it acts on and raises the empty ones, so these figures depend on its size.", "The shares of the highest filled and the lowest empty state are means over any states that are degenerate with them. Those within 0.3 eV can differ, since a flatter band nearby can outweigh that state.", "The rest of the states lies in shells that aren't named, such as most elements' outer s, or in no orbital, as between the atoms. Most metals' empty p shells aren't projected on, so their neighbours' counts and shares take in part of that weight.", "The remaining notes are on the crystal's structure and ground state.", "In our tests on oxides, the gap in r²SCAN with a U missed measured ones by 0.5 eV on average, and was about as often too wide as too narrow.", "r²SCAN+U can choose the wrong magnetic order, or give one to a crystal that really has none."], "caution": "Some of these results are doubtful; see the notes after them.", "values": {"filled_shells": {"Ag 4d": {"electrons_per_atom": 9.9, "centre_eV": -1.74, "lower_mark_eV": -3.5, "upper_mark_eV": -1.1}, "V 3d": {"electrons_per_atom": 3.0, "centre_eV": -2.27, "lower_mark_eV": -7.1, "upper_mark_eV": -0.1}, "P 3p": {"electrons_per_atom": 1.1, "centre_eV": -7.01, "lower_mark_eV": -10.4, "upper_mark_eV": -3.9}, "O 2p": {"electrons_per_atom": 5.0, "centre_eV": -4.71, "lower_mark_eV": -8.2, "upper_mark_eV": -2.2}}, "shares_within_0.3_eV_of_the_valence_band_top_percent": {"V 3d": 71, "O 2p": 21, "Ag 4d": 4, "P 3p": 1, "the rest": 3}, "shares_within_0.3_eV_of_the_conduction_band_bottom_percent": {"V 3d": 85, "O 2p": 12, "P 3p": 2, "the rest": 2}, "shares_of_the_highest_filled_state_percent": {"V 3d": 69, "O 2p": 25, "Ag 4d": 3, "P 3p": 1, "the rest": 2}, "shares_of_the_lowest_empty_state_percent": {"V 3d": 86, "O 2p": 10, "P 3p": 2, "the rest": 2}, "other_spins_edge_below_the_valence_band_top_eV": 0.98, "other_spins_edge_above_the_conduction_band_bottom_eV": 1.28, "top_and_bottom_have_opposite_spins": false}, "structure": {"cell": {"a": 7.354, "b": 8.051, "c": 9.603, "beta": 111.98}, "sites": [["Ag", "4e", 0.203, 0.0281, 0.1855], ["V", "4e", 0.2386, 0.0071, 0.7491], ["P", "4e", 0.1747, 0.7077, 0.953], ["P", "4e", 0.4245, 0.2455, 0.0431], ["O", "4e", 0.0346, 0.586, 0.8441], ["O", "4e", 0.1396, 0.6121, 0.4003], ["O", "4e", 0.1873, 0.693, 0.1141], ["O", "4e", 0.318, 0.2047, 0.8778], ["O", "4e", 0.3087, 0.1366, 0.5974], ["O", "4e", 0.3807, 0.6543, 0.9443], ["O", "4e", 0.4913, 0.0898, 0.1416]], "relaxed_in": "r²SCAN+U (U = 1 eV on V)", "starting_structure": "a calculated one from the Materials Project"}, "ground_state": {"method": "r²SCAN+U", "program": "our DFT code", "energy_above_hull_meV_per_atom": 0, "magnetic_order": "ferromagnetic"}, "notes_on_the_results": {"notes": ["What a shell has below the lowest energy that is counted, as in the 2s bands of N, O and F, is left out, so its count can be short. That limit may run through a band here, so the marks and centres of P 3p may depend on it.", "The remaining notes are on the crystal's structure and ground state.", "The electrons with a U may settle in several states, and this is the lowest that a search found in this cell."]}, "run_times": {"this_property": ["Our DFT code, r²SCAN+U single point with density of states (44 atoms, 36 k-points, 392-point k-mesh for the density of states, spin-polarised): 7.7 min on 16 vCPUs (AMD EPYC)."]}}